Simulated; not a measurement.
{"step": "Ni(Me-amd)* → Ni* + Me-amd*", "abbreviations": {"Me-amd": "N,N'-dimethylacetamidinate, C4H9N2"}, "face": "NiSi₂(111)", "about": "Part of a network of reactions for the thermal atomic layer deposition of NiSi2 on itself. The slab was cut from the crystal at rev-vdW-DF2's lattice (a = 5.437 Å), and is 10.9 Å thick, with its lowest 50% of atoms held and Si outermost. In rev-vdW-DF2 it had the lowest surface energy of 18 endings of 9 low-index faces that aren't polar, each in its smallest cell, at chemical potentials midway between those of the film's equilibria with its two neighbouring solids. In rev-vdW-DF2's tests of this slab with Cl, CO and an adatom, a finer k-mesh than the energies' moved an energy of adsorption by up to 0.02 eV (2.5%), a wider cell (where the site was the same) by 0.009 eV (1.1%), and more held layers by 0.01 eV (1.2%), where the percentages are of those energies' mean size.", "method": "Plane-wave PAW DFT in our DFT code. rev-vdW-DF2 made the structures and vibrations, from starts that learned potentials proposed, and r²SCAN+rVV10, optB88-vdW and RPBE are single points on those structures. optB88-vdW is close kin to rev-vdW-DF2, so their agreement shows little, and RPBE has no dispersion, so it binds large fragments too weakly. A star marks what is adsorbed. Each fragment is alone in its cell on a clean face, where a film that grows is crowded and rough. Energies are electronic, with no zero-point energy unless they say so. The slab is Ni36Si72, with its lowest 54 atoms held, in a cell of 1.15 nm² by 30 Å, with a dipole correction. Its k-mesh is 2×2 shifted for structures and 3×3 shifted for energies, which are extrapolated from a Gaussian smearing of 0.2 eV. Each energy had a search for lower electronic states. rev-vdW-DF2's also tested for a magnet, and the other methods have spin only where it found one. Wavenumbers are with the slab held still, so by the reduced mass the stretch of a bond to one of its atoms is too low, by up to about half where that atom is much the lighter. Reactants and products are each at their lowest found, and apart, from runs that aren't among those timed here. Atoms count as bonded within 1.22 times the sum of their covalent radii plus 0.1 Å, and hollows of different stacking aren't told apart.", "search": "The learned potential PET-MAD began 32 scans, and refined the lowest, which it also tried at 24 other places. Another learned potential climbed from 32 copies of the lowest tops. DFT tried 3 of the lowest paths, and a lower one may exist. Moves between sites and conformers are taken to be faster than the step. One calculator jumped between all these structures, which is the likely cause of any warning on its trajectory's energy.", "known_errors": ["Against 15 barriers of small molecules on Ru, Rh, Ir and NiAl, derived from measurements (three are those of functionals that match molecular beams, one of them RPBE), the mean absolute error was 0.41 eV (46% of the mean size) in rev-vdW-DF2, 0.50 (55%) in r²SCAN+rVV10, 0.35 (39%) in optB88-vdW and 0.16 (18%) in RPBE. On average rev-vdW-DF2 put the 7 from the gas 0.56 eV (77%) too low, the 5 splittings on the surface 0.29 eV (31%) too low and the 3 recombinations 0.28 eV (22%) too high. In rev-vdW-DF2, 29 differences between them of over 0.2 eV (0.87 on average) were 58% off, and 86% had the right sign. So rev-vdW-DF2 missed our pass mark (0.2 eV and 25%, with differences under 50% off and 85% right in sign). RPBE met it. Trends between faces are barely tested. No measured case had a halogen, a precursor or a large ligand, or was on Mo or a silicide.", "In all 26 whole reactions that were checked against tabulated enthalpies (of metal halides, carbonyls and RuO₄), all four methods put the way from the gaseous precursor to the film too far uphill, by a mean 1.6 to 1.9 eV a molecule (47% to 57% of the mean size). Their spread doesn't show this error, and how it's shared among the steps is unknown.", "A random 162 steps were searched again on PET-MAD alone, about three times as hard and from another seed. In rev-vdW-DF2 its top was over 0.1 eV lower (about 14% of a typical barrier) in 24, and that much higher in 11. Only 10 of the lower ones were converged saddles that lead to the products, and those were at most 0.5 eV lower.", "As a test of the program alone, VASP made r²SCAN+rVV10 single points on the same structures for 1099 steps of smaller fragments without spin. Its barriers differed from our DFT code's by a mean 0.004 eV (0.6% of their mean size), and by at most 0.03."], "outcome": "The top is a saddle that was converged on DFT's forces, with a negative curvature along its mode. DFT relaxations from its two sides gave the structures before and after it. Those could stop at 0.05 eV/Å, so either may be a shelf and no true minimum.", "top_above_the_reactants_eV": {"rev-vdW-DF2": 1.28, "r²SCAN+rVV10": 1.33, "optB88-vdW": 1.25, "RPBE": 1.29, "range": "0.08 eV, 6% of their mean size (0.08 eV without RPBE)"}, "reaction_energy_eV": {"rev-vdW-DF2": 0.41, "r²SCAN+rVV10": 0.39, "optB88-vdW": 0.41, "RPBE": 0.49, "range": "0.10 eV, 24% of their mean size (0.02 eV without RPBE)", "signs": "agree"}, "rates": {"about": "By transition-state theory, at kT/h over the highest in free energy of the top and the two sides, with no tunnelling, diffusion or count of equivalent paths. Where two fragments meet, a constant is per site, and is to be multiplied by both coverages. The adsorbate's atoms vibrate harmonically on a rigid slab, with imaginary modes and those under 50 cm⁻¹ raised to that, which understates the entropy of what is loosely bound.", "°C": [200, 300, 400], "forward": {"rev-vdW-DF2_zero_point_change_to_the_top_eV": -0.05, "rev-vdW-DF2_prefactor_over_the_top_at_300_°C_per_s": "5.0e+12", "log10_rate_constant_per_s": {"rev-vdW-DF2": [-0.4, 1.9, 3.6], "r²SCAN+rVV10": [-0.9, 1.5, 3.2], "optB88-vdW": [-0.1, 2.2, 3.8], "RPBE": [-0.5, 1.8, 3.4], "range": [0.8, 0.7, 0.6], "range_without_RPBE": [0.8, 0.7, 0.6]}}, "backward": {"rev-vdW-DF2_zero_point_change_to_the_top_eV": -0.06, "rev-vdW-DF2_prefactor_over_the_top_at_300_°C_per_s": "1.1e+13", "log10_rate_constant_per_s": {"rev-vdW-DF2": [4.3, 5.9, 7.0], "r²SCAN+rVV10": [3.6, 5.3, 6.5], "optB88-vdW": [4.6, 6.1, 7.2], "RPBE": [5.0, 6.5, 7.5], "range": [1.4, 1.2, 1.0], "range_without_RPBE": [1.0, 0.8, 0.7]}}}, "in_rev-vdW-DF2": {"apart": {"Ni(Me-amd)*": "Ni to 3 Ni and 4 Si; N to 1 Si", "Ni*": "Ni to 3 Ni and 4 Si", "Me-amd*": "N to 1 Si (×2)"}, "along_the_path": {"before": {"eV_against_the_top_on_the_structures_mesh": -0.07, "parting_Ni1–N6_Å": 2.07, "bonded": "Ni to 3 Ni and 4 Si; N to 1 Si"}, "top": {"eV_against_the_top_on_the_structures_mesh": 0.0, "parting_Ni1–N6_Å": 2.53, "bonded": "Ni to 3 Ni and 4 Si; N to 1 Si"}, "after": {"eV_against_the_top_on_the_structures_mesh": -0.9, "parting_Ni1–N6_Å": 3.29, "bonded": "Ni to 3 Ni and 4 Si; N to 1 Si (×2)"}}, "at_the_top": {"bonds_to_the_slab_Å": {"Ni1–Si(s)": [2.24, 2.29, 2.31, 2.36], "Ni1–Ni(s)": [2.56, 2.62, 2.65], "N12–Si(s)": [1.79]}, "own_bonds_Å": {"C2–N6": 1.47, "N6–C7": 1.3, "C7–C8": 1.52, "C7–N12": 1.41, "N12–C13": 1.48}, "bader_charge_e": -0.85, "bader_charges_e": {"Ni1": -0.12, "C2": 0.32, "N6": -1.09, "C7": 0.99, "C8": 0.01, "N12": -1.38, "C13": 0.3}, "work_function_eV": {"clean": 4.74, "with_it": 3.86}, "d_band_centre_of_the_bonded_atoms_when_clean_eV": -2.67, "largest_move_of_a_slab_atom_Å": 0.2, "wavenumbers_cm-1": "36i 44 65 83 130 151 160 184 195 200 210 224 260 305 361 412 483 555 628 805 947 994 1012 1058 1080 1093 1095 1140 1241 1346 1378 1403 1414 1423 1435 1441 1451 1459 1526 2891 2895 2945 2948 2968 3000 3004 3008 3054", "structure_Å": "Ni1 0.00 0.00 0.62; C2 1.03 0.73 3.39; H3 2.10 0.60 3.13; H4 0.97 1.05 4.44; H5 0.55 -0.25 3.29; N6 0.37 1.67 2.48; C7 0.64 2.94 2.63; C8 1.68 3.40 3.65; H9 2.55 2.74 3.60; H10 1.30 3.36 4.68; H11 2.01 4.42 3.44; N12 0.03 3.95 1.88; C13 -0.17 5.22 2.61; H14 0.72 5.88 2.61; H15 -1.00 5.77 2.13; H16 -0.47 5.02 3.65; Si(s) 0.00 -0.14 -1.62; Ni(s) -1.92 -1.21 -0.70; Ni(s) 1.93 -1.22 -0.72; Ni(s) 0.01 2.07 -0.88; Si(s) 1.96 1.03 -0.04; Si(s) 0.01 -2.30 0.10; Si(s) -1.95 1.04 0.03; Si(s) -0.01 4.16 0.10"}}, "run_times": ["a search for a fragment's poses with the learned potential PET-MAD (124 atoms): 2,072 s on 16 vCPUs (Intel Xeon).", "a search for a step's saddles with the learned potential PET-MAD (124 atoms): 2,158 s on 16 vCPUs (Intel Xeon).", "rev-vdW-DF2 search for a saddle and its ends in our DFT code, with the learned potential PET-MAD choosing the steps, 2 runs (124 atoms): 872 to 5,352 s each on 16 vCPUs (Intel Xeon).", "rev-vdW-DF2 relaxation of a slab in our DFT code (108 atoms): 33 s on 16 vCPUs (AMD EPYC).", "rev-vdW-DF2 single point on a slab in our DFT code, with a search for lower electronic states, 3 runs (108 to 124 atoms): 26 to 335 s each on 16 vCPUs (AMD EPYC).", "r²SCAN+rVV10 single point on a slab in our DFT code, with a search for lower electronic states, 2 runs (108 to 124 atoms): 154 to 195 s each on 16 vCPUs (AMD EPYC).", "optB88-vdW single point on a slab in our DFT code, with a search for lower electronic states, 2 runs (108 to 124 atoms): 47 to 91 s each on 16 vCPUs (AMD EPYC).", "RPBE single point on a slab in our DFT code, with a search for lower electronic states, 2 runs (108 to 124 atoms): 34 to 78 s each on 16 vCPUs (AMD EPYC, Intel Xeon).", "searches for saddles and their ends with a learned potential, and not DFT (124 atoms): 43 s on one shared H100.", "rev-vdW-DF2 force constants of an adsorbate by finite differences in our DFT code, 3 runs (124 atoms): 879 to 1,011 s each on 16 vCPUs (AMD EPYC, Intel Xeon)."]}